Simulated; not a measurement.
{"formula": "La6CmO12", "space_group": "R-3", "property": "orbital make-up of the electronic states", "method": {"name": "r²SCAN, with Löwdin's projections of the states", "program": "our DFT code", "known_error": "In our tests on 61 crystals, our DFT code and VASP agreed within 0.05 eV on a centre and 1 point on a share nine times in ten, but another choice of orbitals often changes a share by 10 to 60% of itself, and typically moves a centre by 0.1 eV, or by 0.3 for an early metal's d and 0.7 for a metal's p."}, "notes": ["Our DFT code projects the states on free atoms' orbitals, made orthogonal by Löwdin's method, and our own script averages over energy, so counts and shares are approximate.", "A shell's centre is the mean energy of the middle 80% of its filled states, over all its element's atoms, and its marks are the means around their 10% and 90% points. Its count includes its share of the bonds, so a formally empty shell has one too.", "What a shell has below the lowest energy that is counted, as in the 2s bands of N, O and F, is left out, so its count can be short.", "Energies are from the valence-band top, and states are counted down to −12 eV. A shell may have gaps between its marks, so its centre is a mean and needn't be a level. Weight in a distant band can pull a mark far out, and the centre too.", "In reality the 5f states of Cm are much changed by spin–orbit coupling and by correlation, which are left out, so their figures are only a rough guide.", "The shares of the highest filled and the lowest empty state are means over any states that are degenerate with them. Those within 0.3 eV can differ, since a flatter band nearby can outweigh that state.", "The rest of the states lies in shells that aren't named, such as most elements' outer s, or in no orbital, as between the atoms. Most metals' empty p shells aren't projected on, so their neighbours' counts and shares take in part of that weight.", "The d shells of La and Cm are wide enough to take in part of the neighbours' states, so their weight in the filled states can be too high.", "The f shell of La is empty in the free atom, so its count is mixed in from other states, and its weight in the filled states depends much on the projection.", "The remaining notes are on the crystal's structure and ground state.", "Nearly all the compounds of Cm from which the hull is built are copies of like elements' compounds, so a missing competing phase is likelier than usual.", "A partly filled 5f shell has several states in r²SCAN, and a calculation can end in one that is up to 0.1 eV per atom above the lowest, with another gap and another ranking of the magnetic orders.", "The ground state's moments on curium are the spins alone, without the orbital moments that spin–orbit coupling brings. The real moments on curium, and their order, may be quite different, or they may vanish.", "r²SCAN puts the filled 5f levels of curium too high and the empty ones too low, so the real gap may be much wider than r²SCAN's, as it was by 1.5 to 2 eV in our tests of three dioxides.", "r²SCAN can choose the wrong magnetic order, or give one to a crystal that really has none."], "caution": "The crystal's structure or ground state is in some doubt; see the notes after the results.", "values": {"filled_shells": {"La 5d": {"electrons_per_atom": 1.1, "centre_eV": -1.81, "lower_mark_eV": -2.9, "upper_mark_eV": -0.7}, "La 4f": {"electrons_per_atom": 0.2, "centre_eV": -0.85, "lower_mark_eV": -2.1, "upper_mark_eV": -0.1}, "Cm 6d": {"electrons_per_atom": 1.5, "centre_eV": -2.8, "lower_mark_eV": -3.3, "upper_mark_eV": -1.9}, "Cm 5f": {"electrons_per_atom": 6.7, "centre_eV": -2.03, "lower_mark_eV": -2.9, "upper_mark_eV": -0.6}, "O 2p": {"electrons_per_atom": 4.7, "centre_eV": -1.46, "lower_mark_eV": -2.9, "upper_mark_eV": -0.3}}, "shares_within_0.3_eV_of_the_valence_band_top_percent": {"O 2p": 84, "La 4f": 5, "Cm 5f": 4, "La 5d": 3, "the rest": 5}, "shares_within_0.3_eV_of_the_conduction_band_bottom_percent": {"O 2p": 56, "Cm 5f": 33, "La 5d": 3, "La 4f": 2, "the rest": 6}, "shares_of_the_highest_filled_state_percent": {"O 2p": 87, "La 4f": 6, "La 5d": 1, "Cm 5f": 1, "the rest": 5}, "shares_of_the_lowest_empty_state_percent": {"O 2p": 52, "Cm 5f": 36, "La 5d": 3, "La 4f": 2, "the rest": 7}, "other_spins_edge_below_the_valence_band_top_eV": 0.03, "other_spins_edge_above_the_conduction_band_bottom_eV": 1.65, "top_and_bottom_have_opposite_spins": false}, "structure": {"cell": {"a": 10.453, "c": 10.002}, "sites": [["La", "18f", 0.0447, 0.2538, 0.6465], ["Cm", "3a", 0, 0, 0], ["O", "18f", 0.0356, 0.2265, 0.4036], ["O", "18f", 0.0438, 0.1911, 0.8933]], "relaxed_in": "r²SCAN", "starting_structure": "a guess, made by putting other elements into another crystal's structure, with its cell estimated from like compounds, by learned potentials and a fit to DFT's volumes"}, "ground_state": {"method": "r²SCAN", "program": "our DFT code", "energy_above_hull_meV_per_atom": 0, "magnetic_order": "ferromagnetic", "kind_of_order_is_decided_in_this_method": false}, "notes_on_the_results": {"notes": ["The remaining notes are on the crystal's structure and ground state.", "The magnetic order is undecided, since the lowest states are too close to rank with confidence.", "The gap depends on the order: in r²SCAN and on the same k-points, another state, with opposed spins and no net moment, has a gap that is 0.20 eV wider."]}, "run_times": {"this_property": ["Our DFT code, r²SCAN single point with density of states (19 atoms, 5×5×5 k-mesh, 9×9×9 k-mesh for the density of states, spin-polarised): 2.9 min on 16 vCPUs (Intel Xeon)."]}}